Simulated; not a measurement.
{"formula": "TiCl4·5H2O", "space_group": "C2/c", "property": "relaxed structure and formation energy", "method": {"name": "r²SCAN+rVV10", "program": "dft", "known_error": "On molecular and organic crystals with hydrogen in our tests, none with a Hubbard U, it put 14 formation energies 0.1 eV per atom below their measured enthalpies, and made volumes 5% too small, on average. Its competing phases and elements may have used any of our builds. Put on one zero, their energies agreed within 0.13 meV per atom in nine of ten, but about one magnetic run in fifty ended in another state."}, "notes": ["A learned potential took the relaxation's first steps, and DFT finished it. No distortion of lower symmetry was looked for, except any that an order of spins or orbitals brings, so the crystal may be unstable against one.", "The hull is built from a list of measured and predicted phases of these elements, in the same method. Most of those were relaxed by a learned potential and then loosely by DFT, which in a few left the potential's cell as it was.", "In our tests the cohesive energies of 22 transition metals missed by 0.4 eV per atom on average, and a compound carries its elements' errors in proportion.", "The formation energy leaves out zero-point energy, which matters with so much hydrogen.", "The cohesive energy is relative to free atoms, and not to free molecules.", "A label such as O1 counts that element's sites, in the structure's order.", "Our list of phases has no other structure of this formula, so none was compared.", "In a crystal of molecules, the gap in r²SCAN+rVV10 was typically 35 to 45% narrower than by G₀W₀ in our tests."], "structure": {"cell": {"a": 12.034, "b": 9.665, "c": 8.453, "beta": 105.85}, "sites": [["Ti", "4e", 0, 0.2405, 0.25], ["O", "4e", 0, 0.6824, 0.25], ["O", "8f", 0.0834, 0.0819, 0.3884], ["O", "8f", 0.1428, 0.114, 0.711], ["H", "8f", 0.0307, 0.3782, 0.8432], ["H", "8f", 0.0961, 0.1955, 0.7236], ["H", "8f", 0.1118, 0.0829, 0.5109], ["H", "8f", 0.1151, 0.0049, 0.3351], ["H", "8f", 0.2225, 0.1454, 0.7514], ["Cl", "8f", 0.1114, 0.3958, 0.4305], ["Cl", "8f", 0.135, 0.2232, 0.0987]], "relaxed_in": "r²SCAN+rVV10", "before_relaxation": {"source": "a guess, made by putting other elements into another crystal's structure, and relaxing or resizing it with learned potentials", "space_group": "C2/c", "cell": {"a": 12.293, "b": 9.923, "c": 8.617, "beta": 103.47}, "sites": [["Ti", "4e", 0, 0.2421, 0.25], ["O", "4e", 0, 0.694, 0.25], ["O", "8f", 0.0793, 0.0845, 0.3816], ["O", "8f", 0.1414, 0.1085, 0.7039], ["H", "8f", 0.0265, 0.3643, 0.8408], ["H", "8f", 0.0971, 0.1875, 0.7217], ["H", "8f", 0.1073, 0.0838, 0.4991], ["H", "8f", 0.1112, 0.011, 0.3276], ["H", "8f", 0.2186, 0.1378, 0.7389], ["Cl", "8f", 0.1055, 0.3941, 0.4236], ["Cl", "8f", 0.1349, 0.2286, 0.0994]]}}, "values": {"formation_energy_eV_per_atom": -1.317, "energy_above_hull_meV_per_atom": 0, "cohesive_energy_eV_per_atom": 3.71, "band_gap_eV": 2.75, "gap_is_direct": false, "least_direct_gap_eV": 2.76, "density_g_per_cm3": 1.96, "volume_Å3_per_atom": 11.82, "magnetic_order": "none", "dimensions_of_bonding": 0, "is_polar": false, "nearest_neighbours_Å": {"O–H": 0.97, "Ti–O": 2.02, "H–Cl": 2.23, "Ti–Cl": 2.29}, "neighbours": {"Ti": "2 O at 2.02 Å (81° apart) and 4 Cl (2 at 2.29 and 2 at 2.33 Å) [TiO₂Cl₄ octahedron, angles 81 to 98°]", "O1 and O3": "2 H at 0.97 to 0.99 Å (104 to 106° apart)", "O2": "2 H at 1.00 Å (114° apart) and 1 Ti at 2.02 Å", "H1": "1 O at 0.97 Å, facing 1 Cl at 2.42 Å (O–H···Cl 145°)", "H2, H3 and H4": "1 O at 0.99 to 1.00 Å, facing 1 O at 1.65 to 1.71 Å (O–H···O 167 to 171°)", "H5": "1 O at 0.97 Å, facing 1 Cl at 2.23 Å (O–H···Cl 155°)", "Cl1": "1 Ti at 2.29 Å", "Cl2": "1 H at 2.23 Å (bonded to another atom) and 1 Ti at 2.33 Å"}, "lowest_mixture_of_other_formulas": [{"formula": "Ti(OH)Cl3·3H2O", "space_group": "P2_1/c", "share_of_atoms": 0.75, "formation_energy_eV_per_atom": -1.426, "structure_is_by_analogy": true}, {"formula": "(H3O)Cl", "space_group": "R3m", "share_of_atoms": 0.25, "formation_energy_eV_per_atom": -0.969, "structure_is_from": "the Materials Project"}], "energy_above_that_mixture_meV_per_atom": -5}, "notes_on_the_results": {"notes": ["The strongest bonds, judged by their lengths, form separate TiO₂H₄Cl₄ and H₂O groups, and the shortest contact between those is O–H at 1.65 Å. Between atoms other than H it is O–O at 2.63 Å.", "The formation energy is relative to ω-Ti (lower in r²SCAN+rVV10 than its usual form), O₂ molecules, H₂ molecules and Cl₂ molecules.", "The relaxed crystal is itself among the listed phases, one built by analogy with a form of SnO₅H₁₀Cl₄.", "No moments survive from a start with parallel spins.", "The band gap is indirect, from a point near k = (0, 0.22, 0) to Γ. At their nearest, the two edges' k-points lie 0.14 Å⁻¹ apart. The least direct gap lies at a point near k = (0, 0.12, 0). Here k is in the reciprocal axes of the conventional cell."]}, "run_times": {"relaxation_and_ground_state": ["The learned potential PET-MAD, first guess at the structure, which DFT may not use (40 atoms): 18 s on 4 vCPUs (AMD EPYC).", "r²SCAN+rVV10 single point (40 atoms, 18 k-points, spin-polarised): 5 s on 16 vCPUs (AMD EPYC).", "r²SCAN+rVV10 relaxation, 2 runs (40 atoms): 7 s (90 k-points, 2 steps) and 10 s (18 k-points, 8 steps) on 16 vCPUs (AMD EPYC).", "r²SCAN+rVV10 single point with band energies, 3 runs (40 atoms, 24 k-points): from 4 s (bands at 10 k-points) to 9 s (bands at 81 k-points) on 16 vCPUs (AMD EPYC), summing to 18 s.", "Together these used 12 vCPU-minutes."]}}